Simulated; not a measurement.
{"formula": "CoPTe", "space_group": "Pmn2_1", "property": "electronic permittivity and Born charges", "method": {"name": "HSE06 perturbation theory, with the ions held, on the structure from r²SCAN", "program": "dft", "known_error": "In our tests of HSE06 on 19 crystals without moments, the electronic permittivity was typically 2% from the measured one, and at worst 35% too low."}, "notes": ["HSE06, or a U, can also open a gap in a crystal that is really a metal, and an insulator's response then doesn't apply to it.", "The structure's stability wasn't tested in HSE06.", "The remaining notes are on the crystal's structure and ground state.", "The ground state's two gaps alone don't show whether spin–orbit coupling has inverted the bands."], "caution": "Some of these results are doubtful; see the notes after them.", "values": {"electronic_permittivity": null, "refractive_index": null, "principal_refractive_indices": null, "birefringence": null, "reflectance_below_the_gap": null, "electronic_polarisability_Å3_per_formula_unit": null, "electronic_permittivity_tensor": null, "born_charges_e": null}, "structure": {"cell": {"a": 3.65, "b": 4.8, "c": 5.838}, "sites": [["Co", "2a", 0, 0.2837, 0], ["P", "2a", 0, 0.4691, 0.3599], ["Te", "2a", 0, 0.0434, 0.6203]], "relaxed_in": "r²SCAN", "starting_structure": "a guess, made by putting other elements into a known structure and scaling its cell"}, "ground_state": {"method": "r²SCAN", "program": "dft", "energy_above_hull_meV_per_atom": 103, "magnetic_order": "none"}, "notes_on_the_results": {"notes": ["The numbers that follow are only as calculated, and are too unsure to count as results. The response to a field didn't converge with the k-points of our usual mesh, and no finer one was run.", "Electronic permittivity ε∞, with the ions held: 15.27 along a, 18.04 along b and 16.64 along c, with a mean of 16.65. Well below the gap and above the vibrations, the mean gives a refractive index of 4.080, and the birefringence is 0.340.", "Born charges in e, as means over directions: Co −2.98 (principal values −3.63, −2.97 and −2.34), P +1.80 (principal values +1.20, +1.39 and +2.81), Te +1.18 (principal values +0.64, +1.14 and +1.77).", "The crystal has no gap in r²SCAN, and a separate run found one of 0.11 eV in HSE06. If this gap lies between the filled and the empty d levels of Co, HSE06 may overstate it, since in pyrite it sets such levels over 1 eV farther apart than GW does (Zhang and Jiang, 2021, Front. Chem. 9, 747972). Band gap in HSE06, with spin–orbit coupling: 0.06 eV, against 0.11 eV without it. With it the least direct gap is 0.81 eV.", "Where the gap without exact exchange is narrow or closed, as it is here, HSE06's electronic permittivity can be far off.", "The remaining notes are on the crystal's structure and ground state.", "Another structure of this formula, one built by analogy with a form of CoPSe, in space group Pbca, lies 48 meV per atom below the crystal."]}, "run_times": {"this_property": ["HSE06 single point (6 atoms, 72 k-points): 11 s on 16 vCPUs (Intel Xeon).", "HSE06 DFPT permittivity and Born charges with their ground state (6 atoms, 72 k-points): 5.7 min on 16 vCPUs (Intel Xeon).", "Together these used 94 vCPU-minutes."]}}